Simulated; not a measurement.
{"series": "SiHOC(CH3)(CHC(CH3)(O))*, on the clean faces of conductors", "what_changes": "the face", "about": "These values are gathered from the members' own records, and the series may have further members that aren't given here. A pair of members is compared in the methods that have both. The methods disagree on it if two put it in opposite orders, each by more than any stated margin, and it's otherwise too close to tell if one is within that margin. Signs are counted likewise. A percentage is null where the mean size is within the margin. Agreement between methods doesn't show that they're right.", "quantities": [{"quantity": "the energy of 5 CH4(g) + 2 H2O(g) + SiH4(g) → SiHOC(CH3)(CHC(CH3)(O))* + 10 H2(g), in eV", "methods_and_checks": ["Plane-wave PAW DFT. rev-vdW-DF2 made the structures and vibrations, from starts that learned potentials proposed, and r²SCAN+rVV10, optB88-vdW and RPBE are single points on those structures. optB88-vdW is close kin to rev-vdW-DF2, so their agreement shows little, and RPBE has no dispersion, so it binds large fragments too weakly. A star marks what is adsorbed. Each fragment is alone in its cell on a clean face, where a film that grows is crowded and rough. Energies are electronic, with no zero-point energy unless they say so. Against 9 binding energies of H, O and small molecules on Ru, Rh and Ir, derived from measurements, the mean absolute error was 0.33 eV (29% of the mean size) in rev-vdW-DF2, 0.49 (43%) in r²SCAN+rVV10, 0.33 (29%) in optB88-vdW and 0.29 (25%) in RPBE. In rev-vdW-DF2, all of them were too strong. RPBE's error is mostly that of NH₃ and two alkanes, which it binds too weakly or not at all. In rev-vdW-DF2, 7 differences between them of over 0.2 eV (0.61 on average) were 25% off, and 100% had the right sign. So rev-vdW-DF2 missed our pass mark (0.2 eV and 25%, with differences under 50% off and 85% right in sign). Trends between faces are barely tested. No measured case had a halogen, a precursor or a large ligand, or was on Mo or a compound."], "members": [{"member": "CoSi(100)", "rev-vdW-DF2": 2.7, "r²SCAN+rVV10": 3.12, "optB88-vdW": 2.75, "RPBE": 5.56}, {"member": "CoSi₂(110)", "rev-vdW-DF2": 2.96, "r²SCAN+rVV10": 3.23, "optB88-vdW": 2.93, "RPBE": 5.79}, {"member": "CoSi₂(111)", "rev-vdW-DF2": 3.22, "r²SCAN+rVV10": 3.48, "optB88-vdW": 3.22, "RPBE": 5.88}, {"member": "CsCl-type RuSi(110)", "rev-vdW-DF2": 3.42, "r²SCAN+rVV10": 4.1, "optB88-vdW": 3.36, "RPBE": 6.25}, {"member": "Cu(111)", "rev-vdW-DF2": 4.37, "r²SCAN+rVV10": 4.7, "optB88-vdW": 4.19, "RPBE": 6.73}, {"member": "Ir(100)", "rev-vdW-DF2": 1.14, "r²SCAN+rVV10": 1.25, "optB88-vdW": 1.16, "RPBE": 4.14}, {"member": "Ir(111)", "rev-vdW-DF2": 1.81, "r²SCAN+rVV10": 1.96, "optB88-vdW": 1.79, "RPBE": 4.78}, {"member": "Ir(211)", "rev-vdW-DF2": 0.89, "r²SCAN+rVV10": 0.98, "optB88-vdW": 0.87, "RPBE": 3.67}, {"member": "IrSi(011)", "rev-vdW-DF2": 1.72, "r²SCAN+rVV10": 1.94, "optB88-vdW": 1.66, "RPBE": 4.31}, {"member": "MnP-type RhSi(011)", "rev-vdW-DF2": 2.08, "r²SCAN+rVV10": 2.5, "optB88-vdW": 1.95, "RPBE": 4.65}, {"member": "Mo(110)", "rev-vdW-DF2": 1.51, "r²SCAN+rVV10": 1.87, "optB88-vdW": 1.5, "RPBE": 4.55}, {"member": "Mo(111)", "rev-vdW-DF2": 0.79, "r²SCAN+rVV10": 1.03, "optB88-vdW": 0.85, "RPBE": 3.61}, {"member": "Mo(321)", "rev-vdW-DF2": 0.66, "r²SCAN+rVV10": 0.78, "optB88-vdW": 0.78, "RPBE": 3.36}, {"member": "Ni(111)", "rev-vdW-DF2": 2.64, "r²SCAN+rVV10": 2.96, "optB88-vdW": 2.63, "RPBE": 5.79}, {"member": "NiSi(010)", "rev-vdW-DF2": 2.34, "r²SCAN+rVV10": 2.6, "optB88-vdW": 2.22, "RPBE": 5.03}, {"member": "NiSi(111)", "rev-vdW-DF2": 2.72, "r²SCAN+rVV10": 3.12, "optB88-vdW": 2.54, "RPBE": 5.28}, {"member": "NiSi₂(111)", "rev-vdW-DF2": 3.2, "r²SCAN+rVV10": 3.64, "optB88-vdW": 3.03, "RPBE": 5.62}, {"member": "Pt(111)", "rev-vdW-DF2": 1.83, "r²SCAN+rVV10": 1.93, "optB88-vdW": 1.78, "RPBE": 4.78}, {"member": "PtSi(011)", "rev-vdW-DF2": 2.46, "r²SCAN+rVV10": 2.7, "optB88-vdW": 2.35, "RPBE": 4.97}, {"member": "Rh(100)", "note": "In DFT 1 of its 5 starts didn't stay whole, and the lowest of those became cyclo[C(CH3)(CHC(CH3)(O))OSi]* + H*, so this minimum may be a high and short-lived one, whose energy is no guide to how strongly the face binds it.", "rev-vdW-DF2": 1.53, "r²SCAN+rVV10": 1.6, "optB88-vdW": 1.55, "RPBE": 4.62}, {"member": "Rh(111)", "rev-vdW-DF2": 1.93, "r²SCAN+rVV10": 2.1, "optB88-vdW": 1.92, "RPBE": 5.07}, {"member": "Rh(211)", "note": "In DFT 5 of its 6 starts didn't stay whole, and the lowest of those became SiOC(CH3)(CHC(CH3)(O))* + H*, so this minimum may be a high and short-lived one, whose energy is no guide to how strongly the face binds it.", "rev-vdW-DF2": 1.37, "r²SCAN+rVV10": 1.4, "optB88-vdW": 1.42, "RPBE": 4.43}, {"member": "Ru(0001)", "rev-vdW-DF2": 1.96, "r²SCAN+rVV10": 2.21, "optB88-vdW": 1.99, "RPBE": 5.15}, {"member": "Ru(10-11)", "note": "In DFT 3 of its 7 starts didn't stay whole, and the lowest of those became SiOC(CH3)(CHC(CH3)(O))* + H*, so this minimum may be a high and short-lived one, whose energy is no guide to how strongly the face binds it.", "rev-vdW-DF2": 1.43, "r²SCAN+rVV10": 1.65, "optB88-vdW": 1.46, "RPBE": 4.46}, {"member": "Ru(10-15)", "note": "It is 0.17 eV higher in rev-vdW-DF2 in the lowest pose found with no bond past the usual limit. In DFT 3 of its 5 starts didn't stay whole, and the lowest of those became SiOC(CH3)(CHC(CH3)(O))* + H*, so this minimum may be a high and short-lived one, whose energy is no guide to how strongly the face binds it.", "rev-vdW-DF2": 0.86, "r²SCAN+rVV10": 1.03, "optB88-vdW": 0.99, "RPBE": 3.85}, {"member": "ScSi(010)", "rev-vdW-DF2": 1.96, "r²SCAN+rVV10": 2.62, "optB88-vdW": 1.72, "RPBE": 4.62}], "agreement": {"margin": 0.05, "all methods but RPBE": {"on_each_member's_sign": {"agree": 26, "disagree": 0}, "on_each_pair's_order": {"agree": 303, "disagree": 7, "too_close_to_tell": 15}}, "all methods": {"on_each_member's_sign": {"agree": 26, "disagree": 0}, "on_each_pair's_order": {"agree": 286, "disagree": 23, "too_close_to_tell": 16}}, "r²SCAN+rVV10 against rev-vdW-DF2": {"on_each_member's_sign": {"agree": 26, "disagree": 0}, "on_each_pair's_order": {"agree": 310, "disagree": 1, "too_close_to_tell": 14}, "mean_difference": 0.269, "mean_absolute_difference_as_percent_of_the_mean_size": 13.1, "mean_absolute_difference_in_changes_between_members_as_percent_of_their_mean_size": 17.3}, "optB88-vdW against rev-vdW-DF2": {"on_each_member's_sign": {"agree": 26, "disagree": 0}, "on_each_pair's_order": {"agree": 309, "disagree": 3, "too_close_to_tell": 13}, "mean_difference": -0.0342, "mean_absolute_difference_as_percent_of_the_mean_size": 3.6, "mean_absolute_difference_in_changes_between_members_as_percent_of_their_mean_size": 10.1}, "RPBE against rev-vdW-DF2": {"on_each_member's_sign": {"agree": 26, "disagree": 0}, "on_each_pair's_order": {"agree": 293, "disagree": 18, "too_close_to_tell": 14}, "mean_difference": 2.83, "mean_absolute_difference_as_percent_of_the_mean_size": 137.3, "mean_absolute_difference_in_changes_between_members_as_percent_of_their_mean_size": 26.4}}}]}